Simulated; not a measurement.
{"formula": "Yb2CdS4", "space_group": "Fd-3m", "property": "relaxed structure and ground state", "method": {"name": "r²SCAN+D3", "program": "dft", "in_general": "The crystal is relaxed with density functional theory in a plane-wave PAW code, using r²SCAN+D3, with spin. That is r²SCAN, a meta-GGA functional, with the D3(BJ) correction for dispersion forces. DFT starts from a learned potential's guess (PET-MAD or PET-OMat) where that lies near the starting structure, and from the starting structure too where the guess goes far. A few collinear magnetic orders are tried wherever a moment survives, and the relaxation keeps the starting symmetry unless such an order lowers it. All this is at 0 K, for perfectly ordered crystals, without zero-point energy, spin–orbit coupling or a Hubbard U. D3 adds an attraction between pairs of atoms, whose strength goes by their elements and their numbers of neighbours. It is used with Becke–Johnson damping and without its three-body term. D4 has one, but its pair terms differ too, since they depend on charges and have other fitted numbers. In the binding between layers, chains or molecules, that difference outweighed the triples in about half of 38 crystals that we compared. For some elements the pairs' strength can change abruptly with the number of neighbours, which put steps of up to 75 meV per atom in the energies of their measured crystals as we scaled the cells. Such steps turned up with Cr, Mn, Fe, Co, Ni, Ge, Mo, Tc, Ru, Pd, In, Sn, W, Re, Tl and Pb, though seldom with some of them.", "caveats": ["r²SCAN binds trivalent Yb too weakly, by about 0.6 eV for each Yb atom beyond its usual error, and divalent YbCl₂ by 0.4, in our tests against measurement. It also puts Yb's filled 4f levels too high, which narrows the gap of a compound of divalent Yb or closes it.", "The ground state's runs didn't search the filling of the open d or f shell, so a state of lower energy, perhaps with a gap, may have been missed."]}, "notes": ["r²SCAN binds trivalent Yb too weakly, by about 0.6 eV for each Yb atom beyond its usual error, and divalent YbCl₂ by 0.4, in our tests against measurement. It also puts Yb's filled 4f levels too high, which narrows the gap of a compound of divalent Yb or closes it."], "caution": "Some of these results are doubtful; see the notes after them.", "structure": {"origin_choice": 2, "cell": {"a": 11.063}, "sites": [["Yb", "16c", 0, 0, 0], ["Cd", "8b", 0.375, 0.375, 0.375], ["S", "32e", 0.2426, 0.2426, 0.2426]], "relaxed_in": "r²SCAN+D3", "starting_structure": "a calculated one from the Materials Project", "before_relaxation": {"space_group": "Fd-3m", "origin_choice": 2, "cell": {"a": 11.348}, "sites": [["Yb", "16c", 0, 0, 0], ["Cd", "8b", 0.375, 0.375, 0.375], ["S", "32e", 0.2451, 0.2451, 0.2451]]}}, "values": {"volume_Å3_per_atom": 24.18, "density_g_per_cm3": 5.76, "formation_energy_eV_per_atom": -1.701, "band_gap_eV": 0.0, "magnetic_order": "antiferromagnetic", "net_spin_moment_μB_per_formula_unit": 0.0, "largest_atomic_spin_moment_μB": 0.76}, "notes_on_the_results": {"notes": ["Relaxed Yb₂CdS₄: space group Fd-3m, 14 atoms in the primitive cell, 24.18 Å³ per atom, 5.76 g/cm³", "Neighbours: Yb has 6 S at 2.69 Å [YbS₆ octahedron, angles 86 to 94°]. Cd has 4 S at 2.54 Å [CdS₄ tetrahedron]. S has 1 Cd at 2.54 Å and 3 Yb at 2.69 Å. The shortest Yb–Yb distance is 3.91 Å.", "Formation energy: −1.701 eV per atom, from fcc Yb (space group Fm-3m), hcp Cd (space group P6_3/mmc) and orthorhombic S₈ (space group Fddd).", "Magnetism: undecided, since the states that were compared may fill their orbitals differently. The results here are for the one that ends lowest, which is antiferromagnetic, with no net moment. Spins are opposed in 2/3 of the Yb–Yb pairs at 3.91 Å. The spins form alternating (100) layers, 2.8 Å apart. The moments within atomic spheres, whose radii are about 0.4 of each atom's shortest bond and so grow with it, are Yb ±0.76 μB.", "This is the lowest state found from 20 collinear starts. On one structure close to the final one, rougher runs with fewer k-points give the states these energies in meV per Yb, by the share of Yb–Yb pairs that are opposed: 2/3 at 3.91 Å, none at 6.76 Å and half at 6.78 Å, −13.7; this order (2/3 at 3.91 Å, none at 6.76 Å and all at 6.78 Å), −10.2; 2/3 at 3.91 Å, all at 6.76 Å and half at 6.78 Å, −9.2; 1/3 at 3.91 Å, all at 6.76 Å and half at 6.78 Å, −8.5; parallel, 0. With each relaxed and with the full k-points, this state lies 28 meV per Yb below parallel spins. The order that is lowest in the list ends 5.3 meV per Yb above this one. The list leaves out further states, from −7.5 up.", "The starting symmetry leaves electrons in a partly filled degenerate level, so strains that split it were tried too, and led to this state. Parallel spins weren't found with it split alike, so the difference between the two isn't a coupling of spins alone, and isn't counted as one.", "Spin–orbit coupling, which is left out here, splits an f shell's levels by itself, so the real crystal may have no such gain and no such distortion.", "That distortion strains the crystal by up to 0.4%, which is averaged out in the structure above.", "Band gap (r²SCAN+D3): none, so it is a metal. The density of states at the Fermi level, averaged over about 0.1 eV, is 0.33 per eV per atom."]}, "run_times": {"this_calculation": ["r²SCAN+D3 single point, 14 runs (14 atoms): from 9 s (5×5×5 k-mesh, light settings) to 7.9 min (4×4×4 k-mesh, spin-polarised, light settings) on 4 vCPUs (Intel Xeon), summing to 24 min.", "r²SCAN+D3 single point, 12 runs (spin-polarised): from 23 s (14 atoms, 7×7×7 k-mesh) to 6.2 min (28 atoms, 64 k-points, light settings) on 16 vCPUs, summing to 23 min.", "r²SCAN+D3 single point (28 atoms, 150 k-points, spin-polarised): 3.4 min on 32 vCPUs (AMD EPYC).", "r²SCAN+D3 relaxation, 6 runs (spin-polarised): from 80 s (14 atoms, 5×5×5 k-mesh, 6 steps) to 19 min (28 atoms, 64 k-points, 6 steps) on 16 vCPUs, summing to 51 min.", "r²SCAN+D3 single point with band energies, 2 runs (14 atoms, 7×7×7 k-mesh, bands at 116 k-points, spin-polarised): 4.6 to 7.0 min each on 16 vCPUs (Intel Xeon).", "s-dftd3, D3 dispersion energies at several volumes (14 atoms): 1 s on 4 vCPUs (AMD EPYC).", "Together these used 26 vCPU-hours."]}}